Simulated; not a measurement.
{"property": "core-level binding energies and their shifts (XPS)", "surface": "bare Mo(110)", "species": "thiophene (thiophene), adsorbed whole. 3 of its C are each bonded to 1 Mo of the surface; its S is bonded to 1 Mo of the surface; 1 of its C is bonded to 2 Mo of the surface.", "structure_from": "r²SCAN+rVV10 in our DFT code relaxed it, after a search with a learned potential. It's the lowest structure found in which the adsorbate stays whole, but the search also met a lower product of a reaction. In that functional it lies at -2.88 eV from the clean slab and the free adsorbate.", "series": ["Core levels after adsorption of aromatic rings on bare Mo(110), changing the ring", "Core levels after adsorption of thiophene on the close-packed faces of bare metals, changing the metal", "Core levels after adsorption of thiophene on the metals, nitrides and oxides that meet in selective deposition, changing the surface"], "slab": "The slab was cut from the bulk crystal, with 4 atomic layers. The lowest 2 are held at the bulk's places. Here its cell has 64 Mo, 4 C, S and 4 H in all, on 1.12 nm², which makes 0.89 of the added species per nm².", "definition": "A binding energy is the energy that takes one electron out of that atom's core shell, with the other electrons relaxed and the nuclei held, as in the main line of an X-ray photoelectron spectrum (XPS). It counts from the Fermi level. For a shift from a gas, the clean face's work function is added. A shift is this line less the other, so that a positive one is a higher binding energy. Its initial-state part is the change in the depth of the shell's Kohn–Sham level without a hole, and its final-state part is the rest, which is negative where the hole is better screened. Satellites, multiplets and vibrations are left out.", "method": "Plane-wave PAW DFT in VASP 6.6.1, in r²SCAN, RPBE and PBEsol, all on that one structure, with a cutoff of 450 eV, real-space projectors, Gaussian smearing of 0.15 eV, a Γ-centred 3×3 mesh, and the Coulomb kernel cut off across the vacuum. The PAW files are Mo_sv, C, S_GW and H. Each energy is the difference of two self-consistent total energies, with and without the hole (ΔSCF). The hole is spherical and has no spin, and the rest of the core is frozen. The runs have no spin. The electron goes to the Fermi level. Our own classical correction, for a charge and its mirror image with the calculated dipole, takes out the repulsion of the hole's periodic images. Charges are Bader's, from critic2, and count the hole's own. They're only a rough guide to a shift, since a hole makes its atom's basin swell, and the border between two atoms of one element moves easily. So a species' gain of Bader electrons overstates what the hole draws from the slab, most of all where its atom is bonded to the surface. A bond here is a distance within about 0.4 Å of the sum of two covalent radii.", "scale": "The calculation gives only differences, so each functional is made to match one measured line of each element, which no shift depends on: S 2p3/2 at 170.2 eV in H2S gas (as given by Jolly, 1980); C 1s at 290.84 eV in CH4 gas (as given by Wang and Chong, 2025); Mo 3d5/2 at 227.9 eV from the Fermi level in molybdenum (as given by the X-Ray Data Booklet).", "known_errors": "Our lab check was on faces of metals, clean and with atoms or small molecules. r²SCAN missed 19 measured shifts of the substrate's own top atoms by 0.07 eV on average, or 20% of their mean size (RPBE by 0.06 eV and PBEsol by 0.06 eV), and by 0.1 at most, and had the right sign in 15 of the 15 of 0.2 eV or more. It missed 34 binding energies by 0.20 eV on average, or 0.05% (RPBE by 0.26 eV and PBEsol by 0.27 eV), and by 0.7 at most. In a change of those from one species or surface to another it missed by 0.29 eV, or 23% of the changes' mean size. That met our own marks. It had no case like this one, with such a species on this sort of substrate, so these values' errors may be larger. On the molecules by which we chose the PAW files, r²SCAN's shifts differed on average from those of all-electron PySCF, whose whole core relaxes, by 0.29 eV for S (6%; 6 molecules; 0.05 eV in the final-state part alone), 0.05 eV for C (1%; 10 molecules; 0.03 eV in the final-state part alone) and 0.17 eV for Mo (3%; 4 molecules; 0.04 eV in the final-state part alone). In tests on Al, Cu or Ru, a line moved by 0.02 eV on average and 0.07 at most with the holes twice as far apart, at the same coverage (6 holes, in PBEsol); by 0.01 eV on average and 0.02 at most with a finer k-mesh (6 holes, in PBEsol); by 0.04 eV on average and 0.14 at most with a cutoff of 600 eV and exact projectors (6 holes, in r²SCAN). At the top of a tall species the holes' distance moved one by 0.11 eV. No thicker slab of a metal was tested. No shift of a surface species from a free molecule was checked against measurements, and such a one also has the error of the face's vacuum level. The lines are for this coverage, and include the field of the species in the other cells. In three PBEsol tests outside metals, a quarter of the coverage moved a line by 0.14 to 0.37 eV, or 14 to 27% of the species' change to the vacuum level. A line also depends on its structure: bonds 0.02 Å shorter moved one molecule's Hf 4f by 0.22 eV.", "substrate": {"about": "Its own lines are of a hole in a supercell of 64 atoms of the bulk crystal, at the slab's calculated lattice. The scales' crystals have lattices of their own, so even a pure metal's line can differ a little from the one that sets its scale.", "binding_energy_eV": {"Mo 3d5/2": {"r²SCAN": 227.9, "RPBE": 227.9, "PBEsol": 227.9}}, "clean_face's_work_function_eV": {"r²SCAN": 4.63, "RPBE": 4.45, "PBEsol": 4.74}, "work_function_with_the_species_in_r²SCAN_eV": 4.01}, "lines": [{"line": "S 2p3/2", "atom": "S1", "which_is": "S in thiophene, bonded to 2 C, and to Mo of the surface", "atoms_like_it_with_itself": 1, "bond_lengths_ang": {"C": [1.81, 1.86], "surface Mo": [2.46]}, "height_over_the_clean_face's_outermost_heavy_atom_ang": 2.4, "binding_energy_eV": {"r²SCAN": 163.18, "RPBE": 163.21, "PBEsol": 163.25}, "shifts": [{"from": "free thiophene's S bonded to 2 C", "eV": {"r²SCAN": -2.03, "RPBE": -2.13, "PBEsol": -1.9}, "initial-state_part_in_r²SCAN_eV": 1.17, "final-state_part_in_r²SCAN_eV": -3.2}], "in_r²SCAN": {"bader_charge_without_and_with_the_hole_e": [-0.05, -0.17], "species'_gain_of_bader_electrons_with_the_hole": 0.84, "correction_for_the_hole's_images_already_included_eV": 0.0}}, {"line": "C 1s", "atom": "C2", "which_is": "C in thiophene, bonded to H, C and S, and to 2 Mo of the surface", "atoms_like_it_with_itself": 1, "bond_lengths_ang": {"H": [1.1], "C": [1.47], "S": [1.86], "surface Mo": [2.41, 2.42]}, "height_over_the_clean_face's_outermost_heavy_atom_ang": 1.9, "binding_energy_eV": {"r²SCAN": 284.84, "RPBE": 284.87, "PBEsol": 285.0}, "shifts": [{"from": "free thiophene's C bonded to H, C and S", "eV": {"r²SCAN": -1.25, "RPBE": -1.32, "PBEsol": -1.08}, "initial-state_part_in_r²SCAN_eV": 1.8, "final-state_part_in_r²SCAN_eV": -3.05}], "in_r²SCAN": {"bader_charge_without_and_with_the_hole_e": [-0.49, -1.17], "species'_gain_of_bader_electrons_with_the_hole": 0.81, "correction_for_the_hole's_images_already_included_eV": 0.0}}, {"line": "C 1s", "atom": "C3", "which_is": "C in thiophene, bonded to H and 2 C, and to Mo of the surface", "atoms_like_it_with_itself": 1, "bond_lengths_ang": {"H": [1.08], "C": [1.44, 1.47], "surface Mo": [2.15]}, "height_over_the_clean_face's_outermost_heavy_atom_ang": 2.2, "binding_energy_eV": {"r²SCAN": 284.03, "RPBE": 284.05, "PBEsol": 284.15}, "shifts": [{"from": "free thiophene's C bonded to H and 2 C", "eV": {"r²SCAN": -1.78, "RPBE": -1.85, "PBEsol": -1.62}, "initial-state_part_in_r²SCAN_eV": 1.28, "final-state_part_in_r²SCAN_eV": -3.06}], "in_r²SCAN": {"bader_charge_without_and_with_the_hole_e": [-0.16, -1.23], "species'_gain_of_bader_electrons_with_the_hole": 0.85, "correction_for_the_hole's_images_already_included_eV": 0.0}}, {"line": "C 1s", "atom": "C4", "which_is": "C in thiophene, bonded to H and 2 C, and to Mo of the surface", "atoms_like_it_with_itself": 1, "bond_lengths_ang": {"H": [1.09], "C": [1.44, 1.47], "surface Mo": [2.46]}, "height_over_the_clean_face's_outermost_heavy_atom_ang": 2.1, "binding_energy_eV": {"r²SCAN": 284.59, "RPBE": 284.6, "PBEsol": 284.72}, "shifts": [{"from": "free thiophene's C bonded to H and 2 C", "eV": {"r²SCAN": -1.22, "RPBE": -1.3, "PBEsol": -1.06}, "initial-state_part_in_r²SCAN_eV": 1.89, "final-state_part_in_r²SCAN_eV": -3.11}], "in_r²SCAN": {"bader_charge_without_and_with_the_hole_e": [-0.29, -1.21], "species'_gain_of_bader_electrons_with_the_hole": 0.83, "correction_for_the_hole's_images_already_included_eV": 0.0}}, {"line": "C 1s", "atom": "C5", "which_is": "C in thiophene, bonded to H, C and S, and to Mo of the surface", "atoms_like_it_with_itself": 1, "bond_lengths_ang": {"H": [1.09], "C": [1.47], "S": [1.81], "surface Mo": [2.18]}, "height_over_the_clean_face's_outermost_heavy_atom_ang": 2.3, "binding_energy_eV": {"r²SCAN": 284.14, "RPBE": 284.17, "PBEsol": 284.29}, "shifts": [{"from": "free thiophene's C bonded to H, C and S", "eV": {"r²SCAN": -1.94, "RPBE": -2.02, "PBEsol": -1.79}, "initial-state_part_in_r²SCAN_eV": 1.02, "final-state_part_in_r²SCAN_eV": -2.96}], "in_r²SCAN": {"bader_charge_without_and_with_the_hole_e": [-0.34, -1.15], "species'_gain_of_bader_electrons_with_the_hole": 0.87, "correction_for_the_hole's_images_already_included_eV": 0.0}}, {"line": "Mo 3d5/2", "atom": "Mo6", "which_is": "surface Mo bonded to 10 Mo, and to 3 C of the species", "atoms_like_it_with_itself": 1, "bond_lengths_ang": {"Mo": "2.73 to 3.21", "species C": [2.15, 2.42, 2.46]}, "height_over_the_clean_face's_outermost_heavy_atom_ang": 0.1, "binding_energy_eV": {"r²SCAN": 227.81, "RPBE": 227.8, "PBEsol": 227.8}, "shifts": [{"from": "the substrate's own line", "eV": {"r²SCAN": -0.08, "RPBE": -0.09, "PBEsol": -0.1}, "initial-state_part_in_r²SCAN_eV": -0.02, "final-state_part_in_r²SCAN_eV": -0.06}], "in_r²SCAN": {"bader_charge_without_and_with_the_hole_e": [0.33, -0.14], "correction_for_the_hole's_images_already_included_eV": 0.0}}, {"line": "Mo 3d5/2", "atom": "Mo7", "which_is": "surface Mo bonded to 10 Mo, and to C of the species", "atoms_like_it_with_itself": 2, "bond_lengths_ang": {"Mo": "2.66 to 3.16", "species C": [2.41]}, "height_over_the_clean_face's_outermost_heavy_atom_ang": 0.0, "binding_energy_eV": {"r²SCAN": 227.74, "RPBE": 227.72, "PBEsol": 227.73}, "shifts": [{"from": "the substrate's own line", "eV": {"r²SCAN": -0.16, "RPBE": -0.17, "PBEsol": -0.17}, "initial-state_part_in_r²SCAN_eV": -0.05, "final-state_part_in_r²SCAN_eV": -0.11}], "in_r²SCAN": {"bader_charge_without_and_with_the_hole_e": [0.12, -0.32], "range_of_the_like_atoms'_initial-state_shifts_from_this_one_eV": [0.0, 0.05], "correction_for_the_hole's_images_already_included_eV": 0.0}}, {"line": "Mo 3d5/2", "atom": "Mo8", "which_is": "surface Mo bonded to 10 Mo, and to S of the species", "atoms_like_it_with_itself": 1, "bond_lengths_ang": {"Mo": "2.68 to 3.21", "species S": [2.46]}, "height_over_the_clean_face's_outermost_heavy_atom_ang": 0.0, "binding_energy_eV": {"r²SCAN": 227.72, "RPBE": 227.71, "PBEsol": 227.72}, "shifts": [{"from": "the substrate's own line", "eV": {"r²SCAN": -0.17, "RPBE": -0.18, "PBEsol": -0.18}, "initial-state_part_in_r²SCAN_eV": -0.04, "final-state_part_in_r²SCAN_eV": -0.13}], "in_r²SCAN": {"bader_charge_without_and_with_the_hole_e": [0.2, -0.24], "correction_for_the_hole's_images_already_included_eV": 0.0}}], "agreement_of_the_functionals": {"shifts_whose_sign_they_agree_on": 7, "shifts_whose_sign_they_disagree_on": 0, "other_shifts_within_0.1_eV_of_zero_in_one_or_more": 1, "their_mean_span": "0.15 eV, or 14% of the shifts' mean size"}, "clean_face's_top_atoms'_binding_energies_in_r²SCAN_eV": ["Mo bonded to 10 Mo, 0.0 Å deep: 227.71", "Mo bonded to 14 Mo, 2.1 Å deep: 228.03"], "structure": {"about": "In Å, with z along the outward normal. The atoms with lines are numbered, and the rest of the species and the slab's nearest atoms follow.", "cell_ang": [[10.891, 0.0, 0.0], [-3.63, 10.268, 0.0], [0.0, 0.0, 20.0]], "atoms": ["S1 0.00 0.00 0.00", "C2 -0.17 1.78 -0.51", "C3 1.09 2.44 -0.20", "C4 2.19 1.50 -0.28", "C5 1.80 0.08 -0.15", "Mo6 1.25 2.47 -2.34", "Mo7 -1.50 2.49 -2.39", "Mo8 -0.61 -0.14 -2.37", "H 3.17 1.79 0.09", "H 1.15 3.34 0.41", "H -1.08 2.23 -0.06", "H 2.32 -0.55 0.56", "Mo 2.22 -0.11 -2.29", "Mo -0.56 3.73 -4.55", "Mo -2.38 1.17 -4.55", "Mo -2.38 5.01 -2.42", "Mo -1.50 -1.40 -4.57", "Mo -3.29 -0.11 -2.42", "Mo -4.19 2.44 -2.41", "Mo 0.34 1.16 -4.57", "Mo 0.35 -2.69 -2.44", "Mo 2.16 3.75 -4.57", "Mo 4.00 2.46 -2.42", "Mo 0.33 5.06 -2.43", "Mo -3.30 3.74 -4.56", "Mo 1.24 -1.39 -4.55", "Mo -2.40 -2.69 -2.42", "Mo 3.06 5.03 -2.44", "Mo 3.06 1.20 -4.56"]}, "run_times": ["the ground state of a slab in VASP, in PBEsol and then RPBE and then r²SCAN (73 atoms): 1,508 s on 16 vCPUs (AMD EPYC).", "a core hole of a slab in VASP, in PBEsol and then RPBE and then r²SCAN, 8 runs (73 atoms): 2,676 to 3,991 s each on 16 vCPUs (AMD EPYC, Intel Xeon)."]}